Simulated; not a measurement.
{"formula": "Y3CoPd", "space_group": "C2/m", "property": "magnetic ground state among collinear orders", "method": {"name": "r²SCAN", "program": "dft", "known_error": "On metals of V to Ni other than oxides and halides in our tests, it told rightly whether a magnet has a net moment or is an antiferromagnet in 82 of 96, made strong magnets' net moments 14% too large on average, and gave moments to 13 of 22 that have no magnetic order. Its competing phases and elements may have used any of our builds. Put on one zero, their energies agreed within 0.13 meV per atom in nine of ten, but about one magnetic run in fifty ended in another state."}, "notes": ["The moments are spins alone, and a site's is that within a sphere whose radius is about 0.4 of its atom's shortest bond.", "A label such as Y1 counts that element's sites, in the structure's order.", "r²SCAN puts the magnetic metals Cr, Fe and Co too low in energy beside many of their compounds, so one that has been made can seem unstable, most of all where that element is among its competing phases.", "Plain r²SCAN's moments in the antiferromagnetic metals that we tested were about right where the measured ones are large, but 1 to 2 μB too high where those are about 2 μB or less. Plain r²SCAN also gives moments, small or large, to many metals that have no magnetic order."], "caution": "Some of these results are doubtful; see the notes after them.", "structure": {"cell": {"a": 10.148, "b": 6.284, "c": 8.125, "beta": 114.33}, "sites": [["Y", "4i", 0.0099, 0, 0.2281], ["Y", "4i", 0.2998, 0, 0.6584], ["Y", "4i", 0.3151, 0, 0.1511], ["Co", "4g", 0, 0.3236, 0], ["Pd", "4h", 0, 0.2787, 0.5]], "relaxed_in": "r²SCAN", "starting_structure": "a calculated one from the Alexandria database"}, "values": {"magnetic_order": "antiferromagnetic", "kind_of_order_is_decided_in_this_method": true, "net_moment_μB_per_formula_unit": 0.0, "site_moments_μB": {"Y1": [0.15, -0.15], "Y2": [0.07, -0.07], "Co": [1.0, -1.0], "Pd": [0.03, -0.03]}, "list_of_orders": [{"order": "the ground state's order (spins opposed in none of the Co–Co pairs at 2.22 Å, none at 4.06 Å, all at 5.16 Å and all at 7.64 Å)", "energy_meV_per_magnetic_atom": -5.8}, {"order": "spins opposed in none of the Co–Co pairs at 2.22 Å, none at 4.06 Å, all at 5.16 Å and none at 7.64 Å", "energy_meV_per_magnetic_atom": -3.7}, {"order": "spins opposed in none of the Co–Co pairs at 2.22 Å, all at 4.06 Å, half at 5.16 Å and half at 7.64 Å", "energy_meV_per_magnetic_atom": -1.6}, {"order": "parallel spins", "energy_meV_per_magnetic_atom": 0}, {"order": "spins opposed in all of the Co–Co pairs at 2.22 Å, none at 4.06 Å, half at 5.16 Å and half at 7.64 Å (0.5 μB on Co)", "energy_meV_per_magnetic_atom": 29}]}, "ground_state": {"method": "r²SCAN", "program": "dft", "energy_above_hull_meV_per_atom": 96}, "notes_on_the_results": {"notes": ["By their coarse meshes of k-points, the list's energies can be several meV off.", "Spins are parallel out to 4.07 Å, and opposed in all of the Co–Co pairs at 5.16 Å and in all at 5.97 Å. The spins form alternating (100) layers, 4.6 Å apart.", "This is the lowest state found from 12 collinear starts. The list's distances and energies, per Co, are from rougher runs with fewer k-points, on the structure relaxed from parallel spins. With the two compared states relaxed and with the full k-points, this state lies 6.0 meV per Co below parallel spins. The list leaves out further states, from +0.9 up."]}}